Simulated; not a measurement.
{"step": "SiClI2* → SiI2* + Cl*", "face": "C54-TiSi₂(111)", "about": "Part of a network of reactions for the thermal atomic layer deposition of TiSi2 on itself. The slab was cut from the crystal at rev-vdW-DF2's lattice (a = 4.805, b = 8.267, c = 8.541 Å), and is 6.9 Å thick, with its lowest 42% of atoms held and Si outermost. In rev-vdW-DF2 it had the lowest surface energy of 26 endings of 9 low-index faces that aren't polar, each in its smallest cell, at chemical potentials midway between those of the film's equilibria with its two neighbouring solids. In rev-vdW-DF2's tests of this slab with Cl, CO and an adatom, a finer k-mesh than the energies' moved an energy of adsorption by up to 0.01 eV (1.1%), a wider cell (where the site was the same) by 0.006 eV (0.5%), and more held layers by 0.04 eV (3.5%), where the percentages are of those energies' mean size. The film is taken to be this form of the crystal, though it may grow in another, or be amorphous.", "method": "Plane-wave PAW DFT in our DFT code. rev-vdW-DF2 made the structures and vibrations, from starts that learned potentials proposed, and r²SCAN+rVV10, optB88-vdW and RPBE are single points on those structures. optB88-vdW is close kin to rev-vdW-DF2, so their agreement shows little, and RPBE has no dispersion, so it binds large fragments too weakly. A star marks what is adsorbed. Each fragment is alone in its cell on a clean face, where a film that grows is crowded and rough. Energies are electronic, with no zero-point energy unless they say so. The slab is Ti24Si48, with its lowest 30 atoms held, in a cell of 1.36 nm² by 22.5 Å, with a dipole correction. Its k-mesh is 2×2 shifted for structures and 3×3 for energies, which are extrapolated from a Gaussian smearing of 0.2 eV. Each energy had a search for lower electronic states. rev-vdW-DF2's also tested for a magnet, and the other methods have spin only where it found one. Wavenumbers are with the slab held still, so by the reduced mass the stretch of a bond to one of its atoms is too low, by up to about half where that atom is much the lighter. Reactants and products are each at their lowest found, and apart, from runs that aren't among those timed here. Atoms count as bonded within 1.22 times the sum of their covalent radii plus 0.1 Å, and hollows of different stacking aren't told apart.", "search": "The learned potential PET-MAD began 18 scans and 40 guesses with the bonds half made, and refined the lowest, which it also tried at 24 other places. Another learned potential climbed from 32 copies of the lowest tops. DFT tried 2 of the lowest paths, and a lower one may exist. Moves between sites and conformers are taken to be faster than the step. One calculator jumped between all these structures, which is the likely cause of any warning on its trajectory's energy.", "known_errors": ["Against 15 barriers of small molecules on Ru, Rh, Ir and NiAl, derived from measurements (three are those of functionals that match molecular beams, one of them RPBE), the mean absolute error was 0.41 eV (46% of the mean size) in rev-vdW-DF2, 0.50 (55%) in r²SCAN+rVV10, 0.35 (39%) in optB88-vdW and 0.16 (18%) in RPBE. On average rev-vdW-DF2 put the 7 from the gas 0.56 eV (77%) too low, the 5 splittings on the surface 0.29 eV (31%) too low and the 3 recombinations 0.28 eV (22%) too high. In rev-vdW-DF2, 29 differences between them of over 0.2 eV (0.87 on average) were 58% off, and 86% had the right sign. So rev-vdW-DF2 missed our pass mark (0.2 eV and 25%, with differences under 50% off and 85% right in sign). RPBE met it. Trends between faces are barely tested. No measured case had a halogen, a precursor or a large ligand, or was on Mo or a silicide.", "A random 162 steps were searched again on PET-MAD alone, about three times as hard and from another seed. In rev-vdW-DF2 its top was over 0.1 eV lower (about 14% of a typical barrier) in 24, and that much higher in 11. Only 10 of the lower ones were converged saddles that lead to the products, and those were at most 0.5 eV lower.", "As a test of the program alone, VASP made r²SCAN+rVV10 single points on the same structures for 1099 steps of smaller fragments without spin. Its barriers differed from our DFT code's by a mean 0.004 eV (0.6% of their mean size), and by at most 0.03."], "outcome": "The top is a saddle that was converged on DFT's forces, with a negative curvature along its mode. DFT relaxations from its two sides gave the structures before and after it. Those could stop at 0.05 eV/Å, so either may be a shelf and no true minimum.", "top_above_the_reactants_eV": {"rev-vdW-DF2": 0.24, "r²SCAN+rVV10": 0.27, "optB88-vdW": 0.23, "RPBE": 0.21, "range": "0.06 eV, 25% of their mean size (0.04 eV without RPBE)"}, "reaction_energy_eV": {"rev-vdW-DF2": 0.05, "r²SCAN+rVV10": 0.04, "optB88-vdW": 0.09, "RPBE": 0.05, "range": "0.05 eV, of values near zero (0.05 eV without RPBE)", "signs": "agree"}, "rates": {"about": "By transition-state theory, at kT/h over the highest in free energy of the top and the two sides, with no tunnelling, diffusion or count of equivalent paths. Where two fragments meet, a constant is per site, and is to be multiplied by both coverages. The adsorbate's atoms vibrate harmonically on a rigid slab, with imaginary modes and those under 50 cm⁻¹ raised to that, which understates the entropy of what is loosely bound.", "°C": [200, 300, 400], "forward": {"rev-vdW-DF2_zero_point_change_to_the_top_eV": -0.01, "rev-vdW-DF2_prefactor_over_the_top_at_300_°C_per_s": "3.6e+12", "log10_rate_constant_per_s": {"rev-vdW-DF2": [10.1, 10.6, 10.9], "r²SCAN+rVV10": [9.8, 10.3, 10.6], "optB88-vdW": [10.2, 10.6, 10.9], "RPBE": [10.5, 10.8, 11.1], "range": [0.7, 0.5, 0.5], "range_without_RPBE": [0.4, 0.3, 0.3]}}, "backward": {"rev-vdW-DF2_zero_point_change_to_the_top_eV": -0.01, "rev-vdW-DF2_prefactor_over_the_top_at_300_°C_per_s": "2.8e+12", "log10_rate_constant_per_s": {"rev-vdW-DF2": [10.5, 10.9, 11.1], "r²SCAN+rVV10": [10.1, 10.5, 10.8], "optB88-vdW": [11.0, 11.3, 11.4], "RPBE": [10.8, 11.1, 11.3], "range": [0.9, 0.8, 0.6], "range_without_RPBE": [0.9, 0.8, 0.6]}}}, "in_rev-vdW-DF2": {"apart": {"SiClI2*": "Si to 1 Si and 1 Ti; I to 1 Si", "Cl*": "Cl to 1 Si and 1 Ti", "SiI2*": "Si to 2 Si and 1 Ti"}, "along_the_path": {"before": {"eV_against_the_top_on_the_structures_mesh": -0.19, "parting_Cl1–Si2_Å": 2.13, "bonded": "Si to 1 Si and 1 Ti; I to 1 Si"}, "top": {"eV_against_the_top_on_the_structures_mesh": 0.0, "parting_Cl1–Si2_Å": 2.74, "bonded": "Cl to 1 Si; Si to 1 Si and 1 Ti"}, "after": {"eV_against_the_top_on_the_structures_mesh": -0.05, "parting_Cl1–Si2_Å": 3.65, "bonded": "Cl to 1 Si; Si to 1 Si and 1 Ti"}}, "at_the_top": {"bonds_to_the_slab_Å": {"Cl1–Si(s)": [2.24], "Si2–Ti(s)": [2.5], "Si2–Si(s)": [2.61]}, "own_bonds_Å": {"Si2–I3": 2.51, "Si2–I4": 2.5}, "bader_charge_e": -0.78, "bader_charges_e": {"Cl1": -0.69, "Si2": 0.75, "I3": -0.42, "I4": -0.42}, "work_function_eV": {"clean": 4.68, "with_it": 5.05}, "d_band_centre_of_the_bonded_atoms_when_clean_eV": 1.13, "largest_move_of_a_slab_atom_Å": 0.26, "wavenumbers_cm-1": "72i 19 27 31 57 59 86 104 156 252 319 361", "structure_Å": "Cl1 0.00 0.00 2.31; Si2 -1.83 -1.87 1.49; I3 -3.61 -0.80 2.90; I4 -0.95 -3.72 2.91; Si(s) -0.39 0.43 0.15; Ti(s) -1.72 -1.58 -0.99; Si(s) -3.38 -3.34 0.00"}}, "run_times": ["a search for a fragment's poses with the learned potential PET-MAD (76 atoms): 346 s on 16 vCPUs (AMD EPYC).", "a search for a step's saddles with the learned potential PET-MAD (76 atoms): 980 s on 16 vCPUs (AMD EPYC).", "rev-vdW-DF2 search for a saddle and its ends in our DFT code, with the learned potential PET-MAD choosing the steps (76 atoms): 427 s on 16 vCPUs (AMD EPYC).", "rev-vdW-DF2 relaxation of a slab in our DFT code (72 atoms): 25 s on 16 vCPUs (AMD EPYC).", "rev-vdW-DF2 single point on a slab in our DFT code, with a search for lower electronic states, 3 runs (72 to 76 atoms): 15 to 251 s each on 16 vCPUs (AMD EPYC).", "r²SCAN+rVV10 single point on a slab in our DFT code, with a search for lower electronic states, 2 runs (72 to 76 atoms): 68 to 126 s each on 16 vCPUs (AMD EPYC).", "optB88-vdW single point on a slab in our DFT code, with a search for lower electronic states, 2 runs (72 to 76 atoms): 23 to 50 s each on 16 vCPUs (AMD EPYC).", "RPBE single point on a slab in our DFT code, with a search for lower electronic states, 2 runs (72 to 76 atoms): 31 to 42 s each on 16 vCPUs (AMD EPYC).", "searches for saddles and their ends with a learned potential, and not DFT (76 atoms): 12 s on one shared H100.", "rev-vdW-DF2 force constants of an adsorbate by finite differences in our DFT code (76 atoms): 314 s on 16 vCPUs (AMD EPYC)."]}